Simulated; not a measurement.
{"formula": "Nb12RuSn3", "space_group": "Pmmm", "property": "Mössbauer parameters", "of": {"nucleus": "99Ru"}, "method": {"name": "r²SCAN", "program": "dft", "known_error": "In our tests its isomer shifts missed 11 measured ones by 0.06 mm/s on average, of a range of 1.9."}, "notes": ["The parameters are for atoms at rest. Velocities are for the γ ray of 89.4 keV. The coupling is eQVzz, for the excited level's tabulated quadrupole moment Q of +231 mb (Stone, IAEA, INDC(NDS)-0833, 2021).", "The isomer shift is against Ru metal, from the density at the nucleus by a straight line that is fitted to the measured shifts of 11 sites. Four of those are complex ions, which we calculated in salts of our own choice. We haven't compared this nucleus's calculated couplings with measured ones.", "Spin–orbit coupling is left out, which can move the gradients at and beside Sn. In our tests it moved some heavy elements' by next to nothing, and Bi's in Bi₂Se₃ by over half."], "caution": "Some of these results are doubtful; see the notes after them.", "values": {"sites": {"Ru": {"isomer_shift_mm_per_s": 0.14, "quadrupole_coupling_mm_per_s": -0.09, "Vzz_1e21_V_per_m2": -1.13, "asymmetry": 0.09, "Vzz_axis": "along a"}}}, "structure": {"cell": {"a": 5.252, "b": 5.255, "c": 10.556}, "sites": [["Nb", "2m", 0, 0.2572, 0], ["Nb", "2n", 0, 0.2435, 0.5], ["Nb", "2s", 0.5, 0, 0.1159], ["Nb", "2s", 0.5, 0, 0.37], ["Nb", "4x", 0.2559, 0.5, 0.2413], ["Ru", "1f", 0.5, 0.5, 0], ["Sn", "1h", 0.5, 0.5, 0.5], ["Sn", "2q", 0, 0, 0.2505]], "relaxed_in": "r²SCAN", "starting_structure": "a calculated one from the Alexandria database"}, "ground_state": {"method": "r²SCAN", "program": "dft", "energy_above_hull_meV_per_atom": 4, "magnetic_order": "none"}, "notes_on_the_results": {"notes": ["At Ru, a coarser mesh of k-points changes the quadrupole coupling by 0.01 mm/s.", "By Löwdin's projections, Ru's d orbitals hold 7.17 electrons, and dxy + dx²−y² − (dxz + dyz)/2 − dz² is −0.01, with z along the axis of Vzz. These counts move charge from anions to cations, so they compare only between sites with like neighbours, and to about 0.03 electron. A positive imbalance makes Vzz more positive, but uneven p orbitals, which aren't counted, often outweigh it."]}, "run_times": {"this_property": ["r²SCAN single point with electric field gradients, 2 runs (16 atoms): 16 s (294 k-points) and 24 s (648 k-points) on 16 vCPUs (AMD EPYC).", "r²SCAN single point (16 atoms, 294 k-points): 21 s on 16 vCPUs (AMD EPYC).", "Together these used 16 vCPU-minutes."]}}